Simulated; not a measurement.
{"formula": "BaCo2Si2O7", "space_group": "C2/c", "property": "phonon spectrum", "method": {"name": "harmonic phonons by finite displacements in r²SCAN+U", "program": "The DFT code for the forces and phonopy 4.13 for the interpolation, with our own scripts for the force constants and sums", "known_error": "In our tests of r²SCAN on magnetic insulators, mostly with a U, the highest optical frequency at Γ, without any longitudinal shift, was typically 1% from the measured one and at worst 35% (17 crystals), and the entropy, which lacks the spins' part, up to 22% too low (4)."}, "notes": ["The force constants are from frozen waves at 6 distinct wavevectors, on a superlattice that is at least 14 Å across.", "The LO–TO splitting is from Born charges and ε∞ found by perturbation theory with PBEsol+U, on the crystal as relaxed in PBEsol+U, with a U of 3.32 eV on Co, so the longitudinal modes and the highest frequency are less sure than the rest.", "The optical frequencies at Γ are without the shift of the longitudinal modes.", "The sums over the modes are given whether or not the crystal survives to each temperature, and leave out anharmonicity, thermal expansion and the spins' part.", "The forces are those of its calculated ferrimagnetic order at 0 K.", "An instability between the calculated wavevectors could be missed, as could a weak one to a uniform strain.", "The Debye temperature is that of a Debye spectrum with the same mean frequency, and can lie far from the usual one, which rests on the sound waves.", "The dispersion's lines are in the reciprocal axes of the conventional cell, and run from Γ up to the wave that doubles the primitive cell. A point with * is interpolated, which is least sure for the lowest branches, and can make a real mode imaginary. At ζ = 0 the longitudinal modes have their shift for that direction. Only the lowest and the highest modes are listed, and … stands for the rest.", "Wavevectors q are in the reciprocal axes of the conventional cell. After ≡ comes the shortest equivalent one.", "The remaining notes are on the crystal's structure and ground state.", "In our tests on oxides, the gap in r²SCAN with a U missed measured ones by 0.5 eV on average, and was about as often too wide as too narrow.", "r²SCAN+U can choose the wrong magnetic order, or give one to a crystal that really has none."], "values": {"has_imaginary_modes": false, "highest_frequency_cm-1": 1033, "optical_frequencies_at_gamma_cm-1": [57, 60, 61, 72, 74, 76, 76, 78, 82, 89, 94, 94, 95, 98, 105, 106, 111, 112, 118, 120, 120, 120, 124, 126, 133, 135, 138, 140, 146, 147, 148, 152, 156, 161, 169, 170, 173, 174, 177, 181, 186, 195, 197, 199, 205, 210, 226, 227, 231, 239, 245, 248, 255, 260, 262, 262, 266, 271, 281, 281, 291, 300, 300, 300, 304, 320, 321, 323, 331, 338, 339, 343, 352, 396, 398, 406, 407, 415, 417, 421, 426, 441, 443, 447, 449, 449, 452, 456, 456, 471, 474, 476, 482, 490, 501, 504, 512, 522, 522, 533, 535, 543, 572, 574, 579, 582, 587, 590, 596, 697, 701, 702, 705, 846, 847, 848, 850, 891, 893, 900, 902, 908, 919, 921, 922, 922, 930, 934, 937, 938, 940, 944, 951, 960, 961, 965, 969, 971, 1010, 1016, 1022], "highest_longitudinal_frequency_at_gamma_cm-1": 1029, "frequencies_at_zone_boundary_cm-1": {"q = (0, 0, 1/2)": [34, 34, 42, 42, 63, 63, 71, 71, 72, 72, 75, 75, 85, 85, 98, 98, 105, 105, 106, 106, 117, 117, 120, 120, 122, 122, 130, 130, 133, 133, 151, 151, 152, 152, 156, 156, 160, 160, 172, 172, 177, 177, 186, 186, 198, 198, 201, 201, 220, 220, 228, 228, 244, 244, 250, 250, 259, 259, 266, 266, 282, 282, 289, 289, 296, 296, 309, 309, 319, 319, 328, 328, 338, 338, 348, 348, 397, 397, 407, 407, 417, 417, 425, 425, 444, 444, 447, 447, 452, 452, 456, 456, 472, 472, 478, 478, 496, 496, 512, 512, 520, 520, 534, 534, 574, 574, 577, 577, 582, 582, 595, 595, 698, 698, 704, 704, 847, 847, 849, 849, 893, 893, 901, 901, 918, 918, 922, 922, 932, 932, 935, 935, 941, 941, 948, 948, 961, 961, 970, 970, 1013, 1013, 1024, 1024], "q = (1/2, 1/2, 1/2)": [40, 60, 63, 64, 66, 67, 70, 71, 77, 79, 81, 85, 86, 87, 88, 93, 101, 104, 109, 110, 111, 115, 117, 121, 124, 130, 131, 134, 139, 139, 143, 147, 153, 158, 158, 162, 169, 169, 172, 174, 175, 180, 181, 183, 190, 193, 196, 202, 207, 223, 228, 233, 237, 245, 250, 254, 261, 268, 270, 271, 274, 276, 282, 292, 298, 301, 304, 311, 316, 321, 322, 324, 341, 343, 344, 352, 386, 393, 394, 403, 417, 417, 423, 427, 432, 439, 446, 450, 452, 454, 456, 462, 472, 480, 483, 483, 496, 503, 506, 513, 523, 524, 530, 546, 564, 566, 572, 581, 581, 582, 595, 596, 704, 705, 706, 707, 847, 850, 851, 852, 890, 891, 902, 904, 909, 919, 920, 921, 930, 931, 933, 935, 939, 944, 950, 952, 953, 964, 968, 975, 992, 1012, 1028, 1031], "q = (1/2, 1/2, 0)": [52, 53, 61, 62, 67, 67, 67, 71, 73, 76, 82, 84, 87, 91, 92, 94, 104, 105, 107, 107, 112, 114, 115, 116, 121, 129, 135, 135, 140, 140, 146, 150, 152, 158, 159, 159, 166, 169, 171, 175, 176, 180, 182, 186, 187, 194, 196, 208, 214, 220, 225, 228, 237, 243, 253, 259, 261, 264, 269, 271, 273, 274, 286, 292, 295, 299, 306, 308, 317, 320, 324, 324, 340, 343, 347, 351, 386, 393, 397, 401, 416, 420, 422, 426, 433, 435, 446, 450, 451, 456, 456, 461, 472, 482, 482, 486, 494, 503, 508, 511, 525, 528, 531, 546, 552, 572, 573, 573, 583, 590, 591, 596, 704, 705, 705, 708, 847, 850, 851, 852, 888, 897, 898, 904, 909, 918, 920, 924, 927, 933, 933, 935, 939, 943, 951, 951, 954, 965, 965, 974, 994, 1010, 1029, 1030], "q = (1, 0, 0) ≡ (0, 1, 0)": [53, 56, 60, 63, 64, 64, 72, 74, 79, 81, 82, 86, 87, 92, 92, 95, 102, 104, 108, 115, 118, 119, 122, 122, 129, 134, 136, 137, 137, 138, 139, 142, 145, 149, 159, 163, 163, 167, 169, 169, 174, 174, 175, 176, 185, 188, 205, 207, 213, 216, 225, 226, 228, 238, 241, 260, 264, 268, 269, 269, 274, 283, 291, 292, 300, 307, 308, 310, 317, 322, 327, 337, 338, 353, 357, 362, 383, 386, 395, 398, 414, 414, 419, 421, 422, 428, 437, 445, 446, 463, 464, 470, 475, 483, 487, 488, 497, 500, 516, 519, 526, 541, 545, 546, 551, 564, 574, 579, 579, 581, 594, 598, 700, 702, 704, 708, 844, 852, 852, 872, 892, 895, 895, 896, 913, 917, 922, 924, 929, 931, 934, 937, 941, 945, 950, 952, 964, 969, 979, 987, 992, 994, 1016, 1018], "q = (1, 0, 1/2) ≡ (0, 1, 1/2)": [59, 59, 62, 62, 64, 64, 71, 71, 78, 78, 85, 85, 87, 87, 92, 92, 106, 106, 117, 117, 120, 120, 123, 123, 127, 127, 132, 132, 138, 138, 142, 142, 150, 150, 160, 160, 165, 165, 169, 169, 173, 173, 177, 177, 188, 188, 205, 205, 214, 214, 226, 226, 228, 228, 259, 259, 263, 263, 269, 269, 276, 276, 295, 295, 304, 304, 309, 309, 318, 318, 332, 332, 346, 346, 361, 361, 384, 384, 397, 397, 415, 415, 419, 419, 425, 425, 439, 439, 456, 456, 465, 465, 483, 483, 487, 487, 497, 497, 519, 519, 531, 531, 544, 544, 562, 562, 575, 575, 580, 580, 596, 596, 701, 701, 706, 706, 846, 846, 863, 863, 895, 895, 896, 896, 915, 915, 923, 923, 928, 928, 939, 939, 941, 941, 951, 951, 966, 966, 983, 983, 994, 994, 1016, 1016]}, "dispersion_cm-1": {"(ζ, 0, 0)": {"ζ = 0": [0, 0, 0, 57, 60, 61, 72, 74, 76, 76, 82, 87, 94, 94, 95, 97, 99, 105, "…", 971, 1010, 1016, 1018, 1022], "ζ = 1/2*": [51, 54, 56, 61, 65, 68, 72, 74, 74, 80, 80, 85, 86, 93, 94, "…", 968, 1003, 1010, 1025, 1028], "ζ = 1": [53, 56, 60, 63, 64, 64, 72, 74, 79, 81, 82, 86, 87, 92, 92, "…", 987, 992, 994, 1016, 1018]}, "(0, ζ, 0)": {"ζ = 0": [0, 0, 0, 57, 60, 61, 72, 74, 76, 76, 79, 82, 89, 94, 94, 95, 98, 105, "…", 969, 997, 1010, 1016, 1029], "ζ = 1/2*": [38, 44, 58, 60, 61, 64, 64, 68, 74, 75, 79, 82, 84, 94, 95, "…", 974, 994, 1008, 1013, 1025], "ζ = 1": [53, 56, 60, 63, 64, 64, 72, 74, 79, 81, 82, 86, 87, 92, 92, "…", 987, 992, 994, 1016, 1018]}, "(0, 0, ζ)": {"ζ = 0": [0, 0, 0, 57, 60, 61, 72, 74, 76, 76, 79, 82, 89, 94, 94, 95, 102, 105, "…", 971, 1010, 1016, 1017, 1022], "ζ = 1/4*": [18, 21, 33, 48, 62, 64, 66, 74, 75, 75, 76, 85, 87, 91, 91, "…", 970, 1011, 1015, 1020, 1024], "ζ = 1/2": [34, 34, 42, 42, 63, 63, 71, 71, 72, 72, 75, 75, 85, 85, 98, 98, 105, 105, 106, 106, 117, 117, 121, 121, 122, 122, 130, 130, 133, 133, "…", 948, 948, 961, 961, 970, 970, 1013, 1013, 1024, 1024]}}, "density_of_states": {"bin_width_cm-1": 100, "percent_of_modes": [11, 21, 13, 10, 13, 10, 0, 3, 5, 12, 2]}, "mean_frequency_cm-1": 419, "mean_frequency_by_element_cm-1": {"Ba": 92, "Co": 205, "Si": 583, "O": 480}, "debye_temperature_of_the_mean_frequency_K": 804, "widest_gap_cm-1": 136, "branch_groups": [{"branches": 76, "range_cm-1": [0, 362], "kinetic_energy_percent": {"O": 45, "Co": 29, "Ba": 16, "Si": 10}}, {"branches": 36, "range_cm-1": [383, 602], "kinetic_energy_percent": {"O": 79, "Si": 16}}, {"branches": 4, "range_cm-1": [697, 708], "kinetic_energy_percent": {"O": 63, "Si": 37}}, {"branches": 4, "range_cm-1": [844, 872], "kinetic_energy_percent": {"O": 86, "Si": 14}}, {"branches": 24, "range_cm-1": [888, 1033], "kinetic_energy_percent": {"O": 64, "Si": 36}}], "zero_point_energy_meV_per_atom": 78.0, "vibrational_free_energy_meV_per_atom": {"50 K": 78, "100 K": 76, "200 K": 66, "298 K": 49, "600 K": -37, "1000 K": -203}, "vibrational_entropy_J_per_K_mol_atoms": {"50 K": 1.8, "100 K": 5.8, "200 K": 13.4, "298 K": 19.7, "600 K": 33.9, "1000 K": 45.7}, "isochoric_heat_capacity_J_per_K_mol_atoms": {"50 K": 3.6, "100 K": 8.1, "200 K": 14.1, "298 K": 17.6, "600 K": 22.3, "1000 K": 23.9}, "isochoric_specific_heat_at_298_K_J_per_g_K": 0.499, "mean_on_site_force_constant_N_per_m": {"Ba": 85, "Co": 194, "Si": 731, "O": 293}, "rms_displacement_along_one_axis_at_298_K_Å": {"Ba": 0.098, "Co": 0.089, "Si": 0.077, "O": 0.104}, "rms_displacement_along_one_axis_at_0_K_Å": {"Ba": 0.039, "Co": 0.044, "Si": 0.043, "O": 0.06}, "rms_displacement_by_axis_at_298_K_Å": {"Ba": {"a": 0.109, "b": 0.099, "c": 0.083}, "Co": {"a": 0.097, "b": 0.085, "c": 0.083}, "Si": {"a": 0.08, "b": 0.073, "c": 0.078}, "O": {"a": 0.11, "b": 0.098, "c": 0.102}}}, "structure": {"cell": {"a": 7.246, "b": 12.814, "c": 13.745, "beta": 90.22}, "sites": [["Ba", "8f", 0.1982, 0.0185, 0.1222], ["Co", "4e", 0, 0.229, 0.25], ["Co", "4e", 0, 0.7728, 0.25], ["Co", "8f", 0.0315, 0.2294, 0.5105], ["Si", "8f", 0.1765, 0.3938, 0.6186], ["Si", "8f", 0.2097, 0.3773, 0.134], ["O", "8f", 0.0043, 0.3185, 0.8668], ["O", "8f", 0.0726, 0.2786, 0.1156], ["O", "8f", 0.0879, 0.4867, 0.1221], ["O", "8f", 0.1238, 0.111, 0.9436], ["O", "8f", 0.1692, 0.1153, 0.2977], ["O", "8f", 0.219, 0.1357, 0.7544], ["O", "8f", 0.2494, 0.1357, 0.489]], "relaxed_in": "r²SCAN+U (U = 2.3 eV on Co)", "starting_structure": "a measured one from the Crystallography Open Database"}, "ground_state": {"method": "r²SCAN+U", "program": "dft", "energy_above_hull_meV_per_atom": 0, "magnetic_order": "ferrimagnetic"}, "notes_on_the_results": {"notes": ["The zone's boundary is listed only where a wave doubles the cell. The softest mode there has 42% of its kinetic energy on Ba, 24% on Co, 23% on O and 11% on Si, and moves the atoms mostly along a. Ba moves furthest.", "The remaining notes are on the crystal's structure and ground state.", "Its opposed Co moments are equal, as in an antiferromagnet, and it counts as ferrimagnetic only because no symmetry relates their sites."]}, "run_times": {"this_property": ["r²SCAN+U single point, 330 runs (spin-polarised): from 21 s (48 atoms, 24 k-points) to 7.5 min (96 atoms, 12 k-points) on 16 vCPUs, summing to 16 h.", "PBEsol+U single point, 3 runs (48 atoms, spin-polarised): from 37 s (16 k-points) to 1.9 min (60 k-points) on 4 vCPUs, summing to 3.2 min.", "PBEsol+U search for the lowest filling of the orbitals (48 atoms, 4 k-points, spin-polarised, light settings): 3.7 min on 4 vCPUs (Intel Xeon 6975P-C).", "PBEsol+U relaxation (48 atoms, 16 k-points, spin-polarised, 6 steps): 26 s on 16 vCPUs (AMD EPYC).", "PBEsol+U single point with band energies (48 atoms, 60 k-points, bands at 58 k-points, spin-polarised): 5 s on one H100 GPU.", "PBEsol+U single point with band energies (48 atoms, 60 k-points, bands at 39 k-points, spin-polarised): 60 s on 16 vCPUs (AMD EPYC).", "PBEsol+U DFPT permittivity and Born charges with their ground state (48 atoms, 30 k-points, spin-polarised): 38 min on 16 vCPUs (AMD EPYC).", "phonopy, phonon spectrum and thermal properties from given force constants (48 atoms): 1.7 min on 4 vCPUs (Intel Xeon).", "phonopy, phonon density of states from given force constants (48 atoms): 38 s on 4 vCPUs (Intel Xeon).", "phonopy, phonon dispersion from given force constants (48 atoms): 5 s on 4 vCPUs (Intel Xeon).", "Together these used 267 vCPU-hours and 5 s of an H100."]}}